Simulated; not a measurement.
{"formula": "Rb3LaPu2Te6", "space_group": "C2/m", "property": "band gap", "method": {"name": "HSE06, without phonons or spin–orbit coupling", "program": "dft", "known_error": "We have no test on such magnets, and in our tests on four magnetic dioxides of actinides HSE06 missed the measured gap by 0.3 eV on average."}, "notes": ["Whether the gap is direct is judged in the zone of the magnetic cell, which is 4 times as large as the crystal's primitive cell and folds its bands.", "Spin–orbit coupling, which is left out, splits the 5f bands of plutonium, and may change this gap markedly.", "HSE06 with spin–orbit coupling isn't set up here for magnets.", "The remaining notes are on the crystal's structure and ground state.", "A partly filled 5f shell has several states in r²SCAN, and a calculation can end in one that is up to 0.1 eV per atom above the lowest, with another gap and another ranking of the magnetic orders.", "Spin–orbit coupling, which is left out, splits the 5f bands of plutonium, and may change the band gap markedly.", "r²SCAN+rVV10 can choose the wrong magnetic order, or give one to a crystal that really has none."], "caution": "The crystal's structure or ground state is in some doubt; see the notes after the results.", "structure": {"cell": {"a": 8.05, "b": 13.937, "c": 8.802, "beta": 107.7}, "sites": [["Rb", "2a", 0, 0, 0], ["Rb", "4g", 0, 0.3351, 0], ["La", "2d", 0, 0.5, 0.5], ["Pu", "4h", 0, 0.1668, 0.5], ["Te", "4i", 0.2291, 0, 0.7055], ["Te", "8j", 0.2386, 0.3303, 0.7063]], "relaxed_in": "r²SCAN+rVV10", "starting_structure": "a calculated one from the Alexandria database"}, "values": {"band_gap_eV": 2.17, "gap_type": "indirect", "least_direct_gap_eV": 2.23, "band_gap_with_spin_orbit_eV": null}, "ground_state": {"method": "r²SCAN+rVV10", "program": "dft", "energy_above_hull_meV_per_atom": 0, "band_gap_eV": 0.92, "magnetic_order": "antiferromagnetic"}, "notes_on_the_results": {"notes": ["The remaining notes are on the crystal's structure and ground state.", "The ground state's moments on plutonium are the spins alone, without the orbital moments that spin–orbit coupling brings. The real moments on plutonium, and their order, may be quite different, or they may vanish."]}, "run_times": {"this_property": ["HSE06 single point with band energies, 2 runs (48 atoms, 4 k-points, bands at 3 k-points, spin-polarised): 3.5 to 4.3 h each on 32 vCPUs (Intel Xeon).", "PBEsol+U single point, 2 runs (48 atoms, 4 k-points, spin-polarised): 75 s to 18 min each on 16 vCPUs (Intel Xeon).", "PBEsol+U search for the lowest filling of the orbitals (48 atoms, 4 k-points, spin-polarised, light settings): 28 min on 16 vCPUs (Intel Xeon).", "Together these used 263 vCPU-hours."]}}